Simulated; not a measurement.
{"formula": "K2SrNpS4", "space_group": "P2/m", "property": "effective masses", "method": {"name": "r²SCAN+rVV10 without spin–orbit coupling or phonons, as the bare bands' conductivity masses, averaged over each edge's carriers at 300 K", "program": "The DFT code and BoltzTraP2 26.3.1", "known_error": "We have no test on magnets or on bands as narrow as its electrons', whose masses depend strongly on the functional, and whose real carriers often hop as small polarons."}, "notes": ["A carrier's mass is the harmonic mean over directions.", "The distance to the next band is the least at one k-point, among the states within 0.1 eV of the edge.", "A density-of-states mass is that of one band with both spins which would hold as many carriers.", "The moments are held in their order, which a real crystal may have lost at 300 K. Another order, even of nearly the same energy, can halve or double a heavy mass.", "Values are capped at 50 mₑ. A heavier mass is only rough, and the interpolation's noise can make it far too light.", "In reality an actinide's 5f bands are much changed by spin–orbit coupling and by correlation, which are left out, so the figures for any edge that is made of them are only a rough guide.", "Coordinates of k are in the reciprocal axes of the conventional cell.", "The remaining notes are on the crystal's structure and ground state.", "A partly filled 5f shell has several states in r²SCAN, and a calculation can end in one that is up to 0.1 eV per atom above the lowest, with another gap and another ranking of the magnetic orders.", "The ground state's moments on neptunium are the spins alone, without the orbital moments that spin–orbit coupling brings. The real moments on neptunium, and their order, may be quite different, or they may vanish.", "r²SCAN puts the filled 5f levels of neptunium too high and the empty ones too low, so the real gap may be much wider than r²SCAN's.", "r²SCAN+rVV10 can choose the wrong magnetic order, or give one to a crystal that really has none."], "caution": "Some of these results are doubtful; see the notes after them.", "values": {"electron_mass_mₑ": 9.7, "electron_masses_by_direction_mₑ": {"along b": 4.9, "at 3° from a": 11, "at 3° from the normal to the ab plane": "over 50"}, "electron_density_of_states_mass_mₑ": 8.5, "effective_density_of_conduction_states_at_300_K_per_cm3": 6.2e+20, "conduction_bottom_at": "zone-boundary point k = (0, 0.5, 0.5)", "distance_to_the_next_conduction_band_of_its_spin_eV": 0.0, "distance_to_the_conduction_bottom_of_the_other_spin_eV": 0.94, "hole_mass_mₑ": 2.3, "hole_masses_by_direction_mₑ": {"along a": 0.96, "along b": 5.0, "normal to the ab plane": 13}, "hole_density_of_states_mass_mₑ": 2.5, "effective_density_of_valence_states_at_300_K_per_cm3": 1e+20, "valence_top_at": "Γ", "distance_to_the_next_valence_band_of_its_spin_eV": 0.15, "distance_to_the_valence_top_of_the_other_spin_eV": 0.62}, "structure": {"cell": {"a": 7.315, "b": 4.164, "c": 7.588, "beta": 108.09}, "sites": [["K", "1a", 0, 0, 0], ["K", "1e", 0.5, 0.5, 0], ["Sr", "1f", 0, 0.5, 0.5], ["Np", "1g", 0.5, 0, 0.5], ["S", "2m", 0.2645, 0, 0.7083], ["S", "2n", 0.2837, 0.5, 0.2955]], "relaxed_in": "r²SCAN+rVV10", "starting_structure": "a calculated one from the Alexandria database"}, "ground_state": {"method": "r²SCAN+rVV10", "program": "dft", "energy_above_hull_meV_per_atom": 26, "magnetic_order": "ferromagnetic", "kind_of_order_is_decided_in_this_method": false}, "notes_on_the_results": {"notes": ["Electrons, whose edge lies at the zone-boundary point k = (0, 0.5, 0.5): 4.90 mₑ along b, 10.7 at 3° from a and 81 at 3° from the normal to the ab plane, with a harmonic mean of 9.67. Their density-of-states mass, that of one band with both spins which would hold as many carriers as all their valleys do, is 8.47 mₑ. At the edge's own wavevector, the next band of its spin lies 0.16 eV higher. Among the states within 0.1 eV of the edge, that vertical distance falls to zero. The other spin's edge lies about 0.94 eV higher.", "The gap of these bands, 0.94 eV, is well under HSE06's, 2.29, so their edges may be other states than the real ones, or have other shapes.", "The remaining notes are on the crystal's structure and ground state.", "The magnetic order is undecided, since the lowest states are too close to rank with confidence."]}, "run_times": {"this_property": ["r²SCAN+rVV10 single point with band energies, 5 runs (8 atoms, 200 k-points, spin-polarised): from 27 s (bands at 304 k-points) to 64 s (bands at 320 k-points) on 16 vCPUs, summing to 4.1 min.", "BoltzTraP2, band interpolation and Boltzmann transport (8 atoms, 6 bands, 573 irreducible k-points): 7 s on 4 vCPUs (Intel Xeon).", "Together these used 66 vCPU-minutes."]}}